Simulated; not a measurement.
{"formula": "AgCuAl2O4", "space_group": "P-6m2", "property": "electronic permittivity and Born charges", "method": {"name": "HSE06 perturbation theory, with the ions held, on the structure from r²SCAN", "program": "dft", "known_error": "In our tests of HSE06 on 19 crystals without moments, the electronic permittivity was typically 2% from the measured one, and at worst 35% too low."}, "notes": ["The indices and the reflectance, at normal incidence, hold well below the gap and above the vibrations, and the polarisability is by Clausius and Mossotti's relation. A single permittivity is a mean over directions, and the single index and the reflectance follow from the mean electronic permittivity. The principal indices are listed lowest first, and the birefringence is their spread.", "Tensors have x along a and y in the plane of a and b, and a Born tensor is that of the atom at its site's listed position, with a row for each direction of the field. An element's sites are numbered in the structure's order.", "The structure's stability wasn't tested in HSE06.", "The remaining notes are on the crystal's structure and ground state.", "r²SCAN binds monovalent Cu in oxides too weakly against divalent Cu and the metal, by about 0.1 eV for each Cu atom in our test against measurement. So it makes Cu₂O unstable against CuO and Cu, though the real one is stable.", "r²SCAN puts Cu's and Ag's filled d levels too high, so such a compound's gap is typically 0.8 to 1.5 eV too narrow, and can close."], "caution": "Some of these results are doubtful; see the notes after them.", "values": {"electronic_permittivity": 4.73, "refractive_index": 2.18, "principal_refractive_indices": [2.057, 2.233, 2.233], "birefringence": 0.176, "reflectance_below_the_gap": 0.137, "electronic_polarisability_Å3_per_formula_unit": 11.1, "electronic_permittivity_tensor": [[4.98, 0, 0], [0, 4.98, 0], [0, 0, 4.23]], "born_charges_e": [{"site": "Ag", "mean": 1.13, "tensor": [[0.89, 0, 0], [0, 0.89, 0], [0, 0, 1.61]]}, {"site": "Cu", "mean": 1.05, "tensor": [[0.79, 0, 0], [0, 0.79, 0], [0, 0, 1.59]]}, {"site": "Al", "mean": 3.05, "tensor": [[3.11, 0, 0], [0, 3.11, 0], [0, 0, 2.93]]}, {"site": "O1", "mean": -2.06, "tensor": [[-1.99, 0, 0], [0, -1.99, 0], [0, 0, -2.2]]}, {"site": "O2", "mean": -2.09, "tensor": [[-1.96, 0, 0], [0, -1.96, 0], [0, 0, -2.33]]}]}, "structure": {"cell": {"a": 2.864, "c": 11.775}, "sites": [["Ag", "1a", 0, 0, 0], ["Cu", "1d", "1/3", "2/3", 0.5], ["Al", "2i", "2/3", "1/3", 0.2606], ["O", "2g", 0, 0, 0.1794], ["O", "2h", "1/3", "2/3", 0.3421]], "relaxed_in": "r²SCAN", "starting_structure": "a calculated one from the Open Quantum Materials Database"}, "ground_state": {"method": "r²SCAN", "program": "dft", "energy_above_hull_meV_per_atom": 26, "magnetic_order": "none"}, "notes_on_the_results": {"notes": ["Where the gap without exact exchange is narrow or closed, as it is here, HSE06's electronic permittivity can be far off."]}, "run_times": {"this_property": ["HSE06 single point (8 atoms, 72 k-points): 15 s on 16 vCPUs (Intel Xeon).", "HSE06 DFPT permittivity and Born charges with their ground state (8 atoms, 72 k-points, 72-point k-mesh for the field's response in a reduced basis, 25-point k-mesh for the exact exchange in that response): 5.0 min on 16 vCPUs (AMD EPYC).", "Together these used 83 vCPU-minutes."]}}